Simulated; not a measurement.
{"formula": "AuGeS", "space_group": "Amm2", "property": "orbital make-up of the electronic states", "method": {"name": "r²SCAN, with Löwdin's projections of the states", "program": "our DFT code", "known_error": "In our tests on 61 crystals, our DFT code and VASP agreed within 0.05 eV on a centre and 1 point on a share nine times in ten, but another choice of orbitals often changes a share by 10 to 60% of itself, and typically moves a centre by 0.1 eV, or by 0.3 for an early metal's d and 0.7 for a metal's p."}, "notes": ["Our DFT code projects the states on free atoms' orbitals, made orthogonal by Löwdin's method, and our own script averages over energy, so counts and shares are approximate.", "A shell's centre is the mean energy of the middle 80% of its filled states, over all its element's atoms, and its marks are the means around their 10% and 90% points. Its count includes its share of the bonds, so a formally empty shell has one too.", "Energies are from the Fermi level, and states are counted down to −12 eV, or −17 for Ge 4s, Ge 4p and S 3p. A shell may have gaps between its marks, so its centre is a mean and needn't be a level. Weight in a distant band can pull a mark far out, and the centre too.", "Densities of states are of both spins, and are converged to about 5%, except beside narrow peaks and in dips. Those at the Fermi level are averaged over about 0.1 eV, so beside a steep edge they take in its tail.", "The rest of the states lies in shells that aren't named, such as most elements' outer s, or in no orbital, as between the atoms. Most metals' empty p shells aren't projected on, so their neighbours' counts and shares take in part of that weight.", "These states are calculated without spin–orbit coupling, which would split Au 5d."], "values": {"filled_shells": {"Au 5d": {"electrons_per_atom": 9.6, "centre_eV": -4.73, "lower_mark_eV": -6.2, "upper_mark_eV": -3.3}, "Ge 4s": {"electrons_per_atom": 1.6, "centre_eV": -8.8, "lower_mark_eV": -13.5, "upper_mark_eV": -1.9}, "Ge 4p": {"electrons_per_atom": 2.4, "centre_eV": null, "lower_mark_eV": null, "upper_mark_eV": -1.4}, "S 3p": {"electrons_per_atom": 4.5, "centre_eV": -4.57, "lower_mark_eV": -8.0, "upper_mark_eV": -2.2}}, "states_at_the_fermi_level_per_eV_per_atom": 0.36, "mean_states_per_eV_per_atom_in_ranges_from_the_fermi_level": {"−1.5 to 0 eV": 0.21, "−0.3 to 0 eV": 0.32, "0 to 0.3 eV": 0.35, "0 to 1.5 eV": 0.26}, "shares_at_the_fermi_level_percent": {"Ge 4p": 30, "S 3p": 21, "Ge 4s": 16, "Au 5d": 15, "the rest": 18}, "states_at_the_fermi_level_per_eV_per_atom_of_its_element": {"Au 5d": 0.17, "Ge 4s": 0.18, "Ge 4p": 0.32, "S 3p": 0.23}}, "structure": {"cell": {"a": 3.918, "b": 3.377, "c": 9.887}, "sites": [["Au", "2a", 0, 0, 0], ["Ge", "2b", 0.5, 0, 0.1534], ["S", "2b", 0.5, 0, 0.8153]], "relaxed_in": "r²SCAN", "starting_structure": "a calculated one from the Alexandria database"}, "ground_state": {"method": "r²SCAN", "program": "our DFT code", "energy_above_hull_meV_per_atom": 92, "magnetic_order": "none"}, "notes_on_the_results": {"notes": ["Part of Ge 4p lies far down, among the s bands, which pull its lower mark down to −11.5 eV, and can pull its centre too, which comes out at −4.89 eV, so neither is given as a value.", "Within 1.5 eV of the Fermi level the density of states, per eV and atom and averaged over about 0.1 eV, is highest (0.37) at +0.05 eV. It stays above half of that from −0.93 to +0.72 eV. Within 1.5 eV of the Fermi level it is lowest (0.068) at the lower end of that range."]}, "run_times": {"this_property": ["Our DFT code, r²SCAN single point with density of states (3 atoms, 1,089 k-points, 7,497-point k-mesh for the density of states): 31 s on 16 vCPUs (Intel Xeon)."]}}